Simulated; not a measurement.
{"formula": "Ti3O3N2", "space_group": "Cm", "property": "point defect", "of": {"defect": "F on O's site", "site": ["O", "2a", 0.9099, 0, 0.559]}, "method": {"name": "HSE06 supercell at one k-point, with the atoms held where r²SCAN left them after a search in PBEsol, and corrected for its size", "program": "VASP 6.6.1, with our DFT code for the band gap and the permittivities, and pydefect 0.10.1 for the correction"}, "notes": ["Only the nearest neighbours are listed, so longer bonds may be left out.", "A shallow level's depth isn't the hybrid's own, since the model takes its mass and permittivity from the study in r²SCAN. In such a compound of Ti, HSE06's gap may be too wide as well as too narrow, and the levels' depths err with it.", "The remaining notes are on the crystal's structure and ground state.", "The gap in r²SCAN is typically 20 to 30% too narrow, by our tests."], "caution": "Some of these results are doubtful; see the notes after them.", "values": {"host_band_gap_eV": 2.98, "stable_charges": [1, 0], "transition_levels": [{"charges": "+1/0", "above_valence_band_eV": 2.96, "below_conduction_band_eV": 0.01, "kind": "shallow donor"}]}, "structure": {"cell": {"a": 9.812, "b": 3.777, "c": 9.899, "beta": 90.57}, "sites": [["Ti", "2a", 0, 0, 0], ["Ti", "2a", 0.0079, 0, 0.3932], ["Ti", "2a", 0.0652, 0, 0.6951], ["Ti", "2a", 0.675, 0, 0.1936], ["Ti", "2a", 0.7204, 0, 0.4966], ["Ti", "2a", 0.73, 0, 0.8882], ["O", "2a", 0.1121, 0, 0.1842], ["O", "2a", 0.5503, 0, 0.0184], ["O", "2a", 0.6155, 0, 0.6898], ["O", "2a", 0.8186, 0, 0.3256], ["O", "2a", 0.909, 0, 0.8215], ["O", "2a", 0.9099, 0, 0.559], ["N", "2a", 0.1694, 0, 0.8663], ["N", "2a", 0.1708, 0, 0.5209], ["N", "2a", 0.5591, 0, 0.3649], ["N", "2a", 0.8192, 0, 0.0599]], "relaxed_in": "r²SCAN", "starting_structure": "a calculated one from the Alexandria database"}, "ground_state": {"method": "r²SCAN", "program": "our DFT code", "energy_above_hull_meV_per_atom": 36, "magnetic_order": "none"}, "notes_on_the_results": {"notes": ["Charges from +1 to −1 were calculated, in a supercell of 80 atoms whose images lie 9.8 Å apart. There, at one mean-value k-point, away from Γ, VASP relaxed twelve defect structures with PBEsol, and then, with r²SCAN, the best at each charge that the defect held. A relaxation stops, often at its first step in the second functional, once it is predicted to gain under 4 meV more in the first or 8 meV in the second, and that gain is counted. One that runs out of steps may have up to 50 meV left. The size correction (after Kumagai and Oba) uses a static permittivity of 26 to 57 by axis. Of three sites it is on the one that is lowest at a charge of +1, by 0.48 and 0.57 eV in PBEsol. Its other charges were started only there, and on another site its levels may differ. Of the six sites that O has, only three were calculated.", "VASP then ran HSE06 on two of the defect's structures and on the perfect cell, with the atoms held. Those are the states that were stable in r²SCAN or might become so, and the hybrid hasn't tested any other charge. The valence-band top is the perfect cell's highest level, moved by r²SCAN's step from its k-point to the true top, and the gap of 3.0 eV is HSE06's by our DFT code.", "As the Fermi level rises through the gap, the defect's charge goes from +1 to 0. (+1/0) is shallow: no deeper state of its electron was found, and a hydrogen-like model with a calculated band mass of 1.3 free-electron masses binds it by roughly 0.013 eV. No negative state was found to be stable in the gap.", "Counting from the valence-band top, the study from r²SCAN's energies, in the same gap, has (+1/0) shallow, about 0.013 eV from the conduction-band bottom by a hydrogen-like model.", "At a charge of +1, it has 3 Ti at 2.07 to 2.14 Å and 1 O at 2.43 Å, where O had 3 Ti at 1.91 to 2.02 Å and 1 O at 2.47 Å.", "In HSE06 some of the charge is in a band at a charge of 0, so that state is left out.", "At a charge of −1 the extra electrons spread widely from each of the search's usual starting structures that settled in PBEsol, whose conduction band lies too low. So four distorted starting structures were relaxed again at a k-point where that band lies 0.06 eV higher. None gave a settled structure with those electrons localised in the gap. A DX centre isn't ruled out.", "These further numbers aren't settled. A state at a charge of 0 isn't counted, since some of the charge is in a band. If it is counted, then by HSE06's own states, at +1 and 0, (+1/0) lies 0.06 eV below the conduction-band bottom. The energy of so spread an electron depends on the cell. At its one k-point, the perfect crystal's lowest empty level lies 0.18 eV above the conduction-band bottom, and the electron gains up to 0.14 eV by exchange with itself.", "The remaining notes are on the crystal's structure and ground state.", "Another structure of this formula, one from the Materials Project in space group Cm too but with its atoms arranged differently, lies 26 meV per atom below the crystal."], "on_the_method": {"known_error": "Twenty donors' levels were 0.13 eV from measured ones on average, but the eight deeper than 0.1 eV were 0.3 off and the worst 1.2."}}, "run_times": {"this_property": ["Our DFT code, r²SCAN single point (16 atoms, 48 k-points): 12 s on 4 vCPUs (AMD EPYC).", "Our DFT code, HSE06 single point with band energies (16 atoms, 60 k-points, bands at 4 k-points): 2.1 min on 16 vCPUs (AMD EPYC).", "Our DFT code, r²SCAN single point with band energies (16 atoms, 108 k-points, bands at 4 k-points): 21 s on 4 vCPUs (AMD EPYC).", "Our DFT code, r²SCAN DFPT Γ-point phonons, permittivity and Born charges with their ground state (16 atoms, 80 k-points, further k-points of its own for the field's response): 61 s on 16 vCPUs (AMD EPYC).", "pydefect, finite-size charge corrections, 14 runs: 2 to 3 s each on 4 vCPUs, summing to 32 s.", "Its runs, timed or not, include those on the perfect crystal, and the semilocal search for the defect's structures."]}}